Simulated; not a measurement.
{"formula": "RuTeSe", "space_group": "Fdd2", "property": "relaxed structure and formation energy", "method": {"name": "r²SCAN", "program": "dft", "known_error": "On compounds other than oxides and halides in our tests, it missed measured formation enthalpies by 0.06 eV per atom and volumes by 1.6% on average. Its competing phases and elements may have used any of our builds. Put on one zero, their energies agreed within 0.13 meV per atom in nine of ten, but about one magnetic run in fifty ended in another state."}, "notes": ["A learned potential took the relaxation's first steps, and DFT finished it. No distortion of lower symmetry was looked for, except any that an order of spins or orbitals brings, so the crystal may be unstable against one.", "The values with spin–orbit coupling rest on a further run, with no atom moved. All the others leave it out.", "The hull is built from a list of measured and predicted phases of these elements, in the same method. Most of those were relaxed by a learned potential and then loosely by DFT, which in a few left the potential's cell as it was.", "In our tests the cohesive energies of 22 transition metals missed by 0.4 eV per atom on average, and a compound carries its elements' errors in proportion.", "The formation energy is relative to hcp Ru, trigonal Te and trigonal Se."], "caution": "Some of these results are doubtful; see the notes after them.", "structure": {"cell": {"a": 10.287, "b": 12.464, "c": 7.81}, "sites": [["Ru", "16b", 0.0048, 0.2425, 0], ["Te", "16b", 0.1071, 0.0702, 0.5005], ["Se", "16b", 0.1095, 0.0616, 0.999]], "relaxed_in": "r²SCAN", "before_relaxation": {"source": "a calculated one from the Alexandria database", "space_group": "Fdd2", "cell": {"a": 10.32, "b": 12.521, "c": 7.867}, "sites": [["Ru", "16b", 0.0052, 0.2424, 0], ["Te", "16b", 0.1079, 0.0706, 0.5003], ["Se", "16b", 0.1107, 0.0619, 0.9993]]}}, "values": {"formation_energy_eV_per_atom": -0.389, "energy_above_hull_meV_per_atom": 72, "cohesive_energy_eV_per_atom": 4.09, "band_gap_eV": 0.58, "gap_is_direct": false, "least_direct_gap_eV": 0.61, "density_g_per_cm3": 8.16, "volume_Å3_per_atom": 20.86, "magnetic_order": "none", "formation_energy_with_spin_orbit_eV_per_atom": -0.383, "band_gap_with_spin_orbit_eV": 0.52, "least_direct_gap_with_spin_orbit_eV": 0.57, "dimensions_of_bonding": 3, "is_polar": true, "nearest_neighbours_Å": {"Ru–Se": 2.5, "Ru–Te": 2.6}, "neighbours": {"Ru": "3 Se (1 at 2.50, 1 at 2.54 and 1 at 2.56 Å) and 3 Te at 2.60 Å [RuSe₃Te₃ octahedron, angles 81 to 99°]", "Te": "3 Ru at 2.60 Å and 1 Te at 2.81 Å", "Se": "3 Ru (1 at 2.50, 1 at 2.54 and 1 at 2.56 Å) and 1 Se at 2.73 Å"}, "shortest_distances_of_other_pairs_Å": {"Ru–Ru": 3.91}, "lowest_mixture_of_other_formulas": [{"formula": "RuSe2", "space_group": "Pa-3", "share_of_atoms": 0.5, "formation_energy_eV_per_atom": -0.524, "structure_is_from": "the Materials Project"}, {"formula": "RuTe2", "space_group": "Pnnm", "share_of_atoms": 0.5, "formation_energy_eV_per_atom": -0.398, "structure_is_from": "the Materials Project"}], "energy_above_that_mixture_meV_per_atom": 72}, "notes_on_the_results": {"notes": ["With a gap as narrow as this crystal's, r²SCAN can put the wrong valley lowest, as it does in Ge.", "Through its 3 Te and 3 Se, Ru shares edges with 2 Ru, and corners with 8 Ru (Ru–Se/Te–Ru 119 to 125°).", "Another structure of this formula, one from the Materials Project in space group P2_13, lies 56 meV per atom below the crystal. That structure has a formation energy of −0.445 eV per atom and 20.0 Å³ per atom, and is listed with 12 atoms in its primitive cell. On its own mesh of k-points, that structure's gap is 0.6 eV in r²SCAN (a full calculation, which looks between those k-points, may find it up to 1 eV narrower, or closed).", "No moments survive from a start with parallel spins.", "The band gap is indirect, from a point near k = (0.77, 0, 0) to a point near k = (0, 0.52, 0). The least direct gap lies at a point near k = (0.8, 0.09, 0.01). Here k is in the reciprocal axes of the conventional cell.", "Without spin–orbit coupling, a narrow gap in r²SCAN of a compound of Sb, Te, Hg or Tl can be too wide as well as too narrow."]}, "run_times": {"relaxation_and_ground_state": ["The learned potential PET-MAD, first guess at the structure, which DFT may not use (12 atoms): 11 s on 4 vCPUs (Intel Xeon).", "r²SCAN single point, 4 runs (12 atoms): from 18 s (45 k-points, spin-polarised) to 28 s (6×6×6 k-mesh) on 4 vCPUs (AMD EPYC), summing to 93 s.", "r²SCAN relaxation (12 atoms, 72 k-points, 6 steps): 32 s on 4 vCPUs (AMD EPYC).", "r²SCAN single point with band energies (12 atoms, 105 k-points, bands at 116 k-points): 14 s on 16 vCPUs (AMD EPYC).", "r²SCAN single point with band energies, 3 runs (12 atoms, 105 k-points): from 31 s (bands at 7 k-points) to 72 s (bands at 52 k-points) on 4 vCPUs, summing to 2.9 min.", "r²SCAN+SOC single point with band energies (12 atoms, 45 k-points, bands at 13 k-points): 18 s on 16 vCPUs (AMD EPYC).", "Together these used 29 vCPU-minutes."]}}